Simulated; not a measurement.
{"formula": "SrCu4SbP2", "space_group": "P4/mmm", "property": "Bader charges", "method": {"name": "r²SCAN, with Bader's analysis of the density", "program": "our DFT code", "known_error": "In our tests on over 100 crystals, our DFT code's and VASP's mean charges of an element differed by 0.01 e in the median, and by about 0.3 e at most, in perchlorates, where our DFT code's match a calculation with all the electrons."}, "notes": ["A Bader charge is not an oxidation state: in a salt it's usually smaller, and in an alloy it also counts how the atoms share the space.", "Our own script averages the atoms' charges, and gives any maximum of the density on a bond between two like atoms of a non-metal or metalloid to those atoms.", "Electrons between the atoms, as in an electride, count as an atom's unless the density has a maximum there.", "The values leave out spin–orbit coupling."], "structure": {"cell": {"a": 3.951, "c": 9.122}, "sites": [["Sr", "1a", 0, 0, 0], ["Cu", "4i", 0, 0.5, 0.3014], ["Sb", "1b", 0, 0, 0.5], ["P", "2h", 0.5, 0.5, 0.1751]], "relaxed_in": "r²SCAN", "starting_structure": "a calculated one from the Alexandria database"}, "values": {"mean_charges_e": {"Sr": 1.45, "Cu": 0.14, "Sb": -0.1, "P": -0.96}, "mean_basin_volumes_Å3": {"Sr": 18.0, "Cu": 13.8, "Sb": 25.0, "P": 22.0}}, "ground_state": {"method": "r²SCAN", "program": "our DFT code", "energy_above_hull_meV_per_atom": 33, "magnetic_order": "none"}, "run_times": {"this_property": ["Our DFT code, r²SCAN single point with Bader charges (8 atoms, 600 k-points): 21 s on 4 vCPUs (AMD EPYC)."]}}